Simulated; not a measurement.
{"formula": "TbNi2Ge2", "space_group": "I4/mmm", "property": "Raman spectrum", "method": {"name": "harmonic modes at Γ, from force constants by perturbation theory in r²SCAN", "program": "Our DFT code, with our own scripts for the modes and their symmetries", "known_error": "In our tests on 8 metals, half of 23 measured Raman lines were met within 2.1%, but three were 13 to 15% off."}, "notes": ["Only a few kinds of bond are examined in naming a mode's motion, so it may also stretch others.", "The lines' areas aren't calculated.", "The k-points can move a metal's low modes far: in our tests a denser mesh raised one by half in one metal, and made a large imaginary one real in another.", "Our tests of these vibrations against measurement had no crystal with a partly filled 4f shell in the core.", "The remaining notes are on the crystal's structure and ground state.", "Tb is calculated as trivalent, with its 4f electrons held in the core, so their moment and levels are left out. Its PAW file is pslibrary's, regenerated with an added f projector that was set by agreement with VASP."], "caution": "Some of these results are doubtful; see the notes after them.", "values": {"lines_allowed_by_symmetry": 4, "strongest_line_cm-1": null, "strongest_line_percent_of_area": null, "strongest_line_efficiency_1e-9_per_cm_per_sr": null, "total_efficiency_1e-9_per_cm_per_sr": null, "lines": [{"frequency_cm-1": 72, "symmetry": "Eg", "kinetic_energy_and_motion": "Ni 56%, Ge 44%"}, {"frequency_cm-1": 173, "symmetry": "B1g", "kinetic_energy_and_motion": "Ni 100%"}, {"frequency_cm-1": 240, "symmetry": "A1g", "kinetic_energy_and_motion": "Ge 100%"}, {"frequency_cm-1": 260, "symmetry": "Eg", "kinetic_energy_and_motion": "Ge 56%, Ni 44%; stretches Ni–Ge"}], "optical_modes_by_where_symmetry_allows_them": {"Raman": "A1g + B1g + 2Eg", "infrared": "2A2u + 2Eu"}}, "structure": {"cell": {"a": 4.046, "c": 9.722}, "sites": [["Tb", "2a", 0, 0, 0], ["Ni", "4d", 0, 0.5, 0.25], ["Ge", "4e", 0, 0, 0.3703]], "relaxed_in": "r²SCAN", "starting_structure": "a calculated one from the Materials Project"}, "ground_state": {"method": "r²SCAN", "program": "our DFT code", "energy_above_hull_meV_per_atom": 0, "magnetic_order_without_4f_moments": "none"}, "notes_on_the_results": {"notes": ["In r²SCAN the crystal has no gap, so any laser would be in resonance.", "A separate calculation of its harmonic spectrum, by frozen waves, found no imaginary mode at its own wavevectors."]}, "run_times": {"this_property": ["Our DFT code, r²SCAN DFPT Γ-point phonons with their ground state (5 atoms, 1,125 k-points): 4.5 min on 16 vCPUs (Intel Xeon)."]}}